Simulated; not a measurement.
{"material": "amorphous SiO₂/largely crystalline HfO₂ with an oxide layer of 50% Bi and 50% Rb", "family": "dipole layers between amorphous silica and largely crystalline hafnia", "design": {"dopant": "Rb", "codopant": "Bi", "share": 50}, "added_cations_1e14_per_cm2": {"Bi": 3.63, "Rb": 3.63}, "method": "Learned potentials made this structure. NEP89 quenched the two films, and PET-MAD relaxed them, and then, with every mass set to 25 u, melted the middle of the stack at 5000 K, held it at 3200 K for 4.5 ps, cooled it to 1400 K in 9 ps and then to 100 K, and relaxed it. r²SCAN at 500 eV (PAW, Γ point, dipole correction) then relaxed it for up to 12 steps, towards 0.12 eV/Å. Atoms tagged 0 stayed where the potentials put them, and those tagged 2 moved as one body. The undoped stacks' and crystalline oxides' values were calculated beforehand in the DFT code, with the same PAW files. A threshold shift is the vacuum step of a blank, which is the same stack with a layer of HfO₂, less this stack's.", "check_against_measurements": "This method missed its check: for six elements, differences between mean shifts were 0.32 V off, where 0.25 was allowed and predicting no change gives 0.44. That supports a large change's direction, and not its size. The other quantities are unchecked. No measured shift was compared for Bi. No measured shift was compared for Rb.", "limits": "There is no silicon channel, gate metal or fixed charge, and the layer was put at the interface by hand. The potentials have no explicit long-range electrostatics. PET-MAD's energies favour large dipoles more than r²SCAN's do, so it probably exaggerates differences between layers. The slab's free faces can set its gap. The melt's height is fixed by an assumed volume for each oxide, which the added thickness mostly repeats.", "note": "This is one small glass. Its step scatters from glass to glass by 0.6 to 1.2 V, depending on the layer, so only the mean of many is a prediction. A state's shares are as the DFT code divides it among the atoms, and another division would give other shares.", "zero_of_the_shifts": "The blank only adds HfO₂ to HfO₂, which should shift nothing, yet its vacuum step lies 0.26 ± 0.05 V from that of the stack with no layer, for an unknown cause. So the zero of these shifts is unsure by about that much, and those from the blank were mostly more negative than the measured ones.", "threshold_shift_of_all_cells_V": {"mean": -1.422, "standard_error": 0.084, "cells": 125, "mean_from_the_stack_with_no_layer": -1.171}, "r2SCAN": {"vacuum_step_hafnia_less_silica_eV": -1.524, "slab_gap_eV": 3.389, "highest_filled_state_shares": {"O": 0.81, "Si": 0.04, "Hf": 0.0, "Rb": 0.01, "Bi": 0.15}, "lowest_empty_state_shares": {"O": 0.45, "Si": 0.01, "Hf": 0.16, "Rb": 0.02, "Bi": 0.36}, "threshold_shift_V": -0.862, "largest_force_left_eV_per_angstrom": 0.098, "dopants": {"Bi": {"effective_coordination_number": 3.48, "oxygen_bond_angstrom": 2.141, "share_of_its_oxygens_on_Si": 0.79, "share_of_its_oxygens_on_Hf": 0.21}, "Rb": {"effective_coordination_number": 5.52, "oxygen_bond_angstrom": 2.932, "share_of_its_oxygens_on_Si": 0.8, "share_of_its_oxygens_on_Hf": 0.3}}, "Si_O_Si_bridges": 40, "oxygens_on_one_Si": 16, "O_O_bonds": 0}, "structure_from_the_learned_potentials": {"cell_angstrom": [10.5, 10.5, 30.0], "elements": "O Si Si Si O O O Si O O O Si Si O Si O Si Si Si O Si O O Si O O O Si Si O O O O O Si O O Si O O Si O O O O Si O O Si O O O O Si O Si O O O Si Si O O Si O O O O O O O O Hf O O Hf O O O O Hf O O Hf Hf O Hf O O O Hf O Hf O O O O O Hf O Hf O O O Hf O O Hf O O Hf Hf O O Hf O O O O Hf Hf O O O O Hf O Hf O O Hf O O O Hf O O O Hf O Hf O O Hf Rb O O Bi Rb O O Rb O Bi Rb O O Bi O Bi", "tags": "1110001111100100011011100101100111000101100000110010101100000111001000012121221112122112221111122121211122121111212222112211112222121122222211211111111111111111", "positions_angstrom": [[4.512, 6.195, 13.246], [5.042, 4.69, 13.347], [6.445, 7.227, 9.35], [1.159, 3.825, 6.167], [6.919, 7.622, 6.183], [6.469, 1.469, 6.404], [10.308, 4.304, 10.152], [6.17, 4.232, 10.551], [9.279, 1.242, 13.314], [7.722, 0.409, 11.369], [3.968, 9.657, 11.536], [8.874, 3.632, 6.492], [10.361, 4.846, 8.668], [3.794, 3.675, 13.169], [3.841, 4.795, 5.971], [1.033, 4.197, 7.754], [7.846, 0.888, 7.082], [7.094, 1.166, 10.095], [4.687, 9.758, 10.112], [4.77, 3.497, 5.572], [6.517, 5.445, 15.811], [9.98, 1.156, 10.214], [1.068, 7.513, 11.899], [8.081, 8.376, 7.067], [1.217, 0.791, 8.404], [5.489, 5.391, 17.079], [1.856, 8.238, 7.585], [4.768, 0.066, 17.14], [0.471, 0.024, 9.624], [8.982, 2.022, 6.786], [10.392, 9.069, 9.036], [6.125, 4.359, 12.15], [5.56, 8.324, 10.163], [6.604, 6.948, 15.149], [2.26, 1.358, 7.301], [3.602, 4.779, 7.57], [3.718, 9.927, 8.794], [8.586, 10.414, 12.723], [2.317, 4.683, 5.379], [7.036, 2.846, 10.266], [2.742, 2.432, 13.219], [7.567, 8.204, 8.626], [1.594, 2.268, 6.152], [10.159, 4.002, 5.541], [4.715, 6.122, 5.649], [6.066, 3.047, 6.455], [5.874, 4.404, 14.713], [5.566, 0.611, 10.022], [0.318, 7.854, 8.06], [0.245, 6.421, 8.834], [1.41, 10.024, 10.83], [8.157, 9.908, 6.525], [5.609, 1.467, 17.157], [4.162, 3.597, 8.512], [7.598, 9.57, 13.681], [3.486, 9.997, 13.064], [7.372, 3.883, 5.931], [3.384, 2.216, 8.113], [7.768, 0.681, 8.667], [3.17, 9.232, 7.418], [5.41, 7.195, 6.659], [4.578, 4.075, 10.023], [6.792, 5.794, 10.155], [0.922, 9.057, 12.084], [5.585, 6.609, 8.174], [2.811, 0.039, 6.525], [3.66, 1.094, 13.277], [9.612, 7.793, 6.939], [8.996, 4.578, 7.815], [4.389, 8.449, 6.727], [5.712, 3.369, 8.027], [0.35, 5.041, 17.097], [4.24, 0.049, 24.193], [1.802, 10.492, 19.043], [5.712, 0.05, 22.808], [3.175, 0.089, 20.473], [2.948, 8.806, 24.565], [8.233, 7.048, 22.613], [7.096, 8.762, 20.941], [7.087, 0.022, 19.061], [0.468, 1.702, 19.155], [8.236, 3.549, 22.615], [1.869, 7.144, 18.933], [4.24, 3.549, 24.195], [6.824, 5.302, 23.099], [4.492, 0.007, 18.838], [0.586, 5.498, 18.994], [5.708, 7.05, 22.806], [0.141, 1.799, 24.616], [0.141, 8.8, 24.618], [5.938, 1.719, 19.151], [9.857, 7.239, 18.878], [8.347, 3.522, 20.4], [7.063, 1.786, 20.946], [1.839, 5.406, 20.942], [2.987, 0.05, 22.607], [5.388, 8.798, 24.621], [1.858, 8.777, 20.974], [9.492, 3.549, 24.196], [1.872, 2.544, 14.592], [1.574, 5.304, 23.094], [5.565, 9.172, 17.105], [6.73, 3.572, 19.034], [1.609, 3.574, 19.087], [1.578, 1.801, 23.092], [0.456, 7.053, 22.803], [7.139, 7.156, 18.926], [6.828, 1.799, 23.101], [9.57, 1.823, 20.701], [9.581, 5.19, 20.357], [5.804, 8.79, 19.247], [8.475, 7.042, 20.467], [5.712, 3.55, 22.809], [4.596, 7.16, 18.951], [1.576, 8.802, 23.091], [0.461, 0.051, 22.802], [0.139, 5.301, 24.618], [5.386, 5.301, 24.621], [4.345, 8.871, 20.724], [2.941, 3.587, 20.558], [9.49, 7.05, 24.195], [8.238, 0.043, 22.615], [9.38, 3.1, 18.585], [9.812, 9.384, 12.303], [4.279, 5.057, 20.192], [8.483, 0.039, 20.529], [2.985, 3.552, 22.611], [9.495, 0.047, 24.195], [8.199, 5.302, 24.569], [8.201, 1.802, 24.57], [0.524, 8.83, 19.431], [2.945, 5.306, 24.565], [4.251, 2.03, 20.227], [0.779, 1.821, 17.136], [6.826, 8.8, 23.099], [2.981, 7.059, 22.609], [0.46, 3.552, 22.803], [2.949, 1.803, 24.564], [4.237, 7.052, 24.194], [5.389, 1.799, 24.621], [3.227, 7.059, 20.454], [9.81, 10.423, 18.919], [8.199, 8.799, 24.571], [5.888, 5.515, 19.014], [9.213, 6.517, 11.709], [9.631, 8.794, 20.879], [7.102, 5.358, 20.895], [6.032, 7.937, 13.328], [8.29, 8.984, 16.369], [7.97, 5.011, 16.361], [1.808, 1.75, 20.953], [3.421, 7.41, 16.088], [3.376, 0.266, 16.358], [10.116, 2.585, 11.745], [2.434, 5.523, 11.15], [1.926, 9.604, 13.292], [1.744, 2.542, 11.96], [2.673, 2.301, 16.477], [4.46, 9.133, 14.044], [9.537, 3.555, 16.481]]}, "structure_after_r2SCAN": {"cell_angstrom": [10.5, 10.5, 30.0], "elements": "O Si Si Si O O O Si O O O Si Si O Si O Si Si Si O Si O O Si O O O Si Si O O O O O Si O O Si O O Si O O O O Si O O Si O O O O Si O Si O O O Si Si O O Si O O O O O O O O Hf O O Hf O O O O Hf O O Hf Hf O Hf O O O Hf O Hf O O O O O Hf O Hf O O O Hf O O Hf O O Hf Hf O O Hf O O O O Hf Hf O O O O Hf O Hf O O Hf O O O Hf O O O Hf O Hf O O Hf Rb O O Bi Rb O O Rb O Bi Rb O O Bi O Bi", "tags": "1110001111100100011011100101100111000101100000110010101100000111001000012121221112122112221111122121211122121111212222112211112222121122222211211111111111111111", "positions_angstrom": [[4.586, 6.422, 12.956], [5.025, 4.935, 13.321], [6.422, 7.248, 9.357], [1.159, 3.825, 6.167], [6.919, 7.622, 6.183], [6.469, 1.469, 6.404], [10.293, 4.348, 10.16], [6.146, 4.25, 10.593], [9.302, 1.351, 13.269], [7.706, 0.436, 11.357], [3.983, 9.782, 11.536], [8.874, 3.632, 6.492], [10.361, 4.846, 8.668], [3.72, 3.962, 13.315], [3.841, 4.795, 5.971], [1.033, 4.197, 7.754], [7.846, 0.888, 7.082], [7.098, 1.208, 10.084], [4.691, 9.817, 10.097], [4.77, 3.497, 5.572], [6.222, 5.995, 15.871], [9.996, 1.179, 10.222], [1.113, 7.615, 12.073], [8.081, 8.376, 7.067], [1.217, 0.791, 8.404], [5.157, 6.006, 17.115], [1.856, 8.238, 7.585], [4.553, 0.838, 17.176], [0.466, 0.035, 9.62], [8.982, 2.022, 6.786], [10.392, 9.069, 9.036], [6.081, 4.331, 12.201], [5.536, 8.372, 10.14], [6.243, 7.466, 15.173], [2.26, 1.358, 7.301], [3.602, 4.779, 7.57], [3.718, 9.927, 8.794], [8.611, 10.521, 12.708], [2.317, 4.683, 5.379], [7.043, 2.885, 10.281], [2.702, 2.696, 13.139], [7.567, 8.204, 8.626], [1.594, 2.268, 6.152], [10.159, 4.002, 5.541], [4.715, 6.122, 5.649], [6.066, 3.047, 6.455], [5.792, 4.86, 14.763], [5.566, 0.666, 9.986], [0.318, 7.854, 8.06], [0.245, 6.421, 8.834], [1.43, 10.027, 10.802], [8.157, 9.908, 6.525], [5.32, 2.279, 17.181], [4.162, 3.597, 8.512], [7.639, 9.707, 13.704], [3.455, 10.27, 13.014], [7.372, 3.883, 5.931], [3.384, 2.216, 8.113], [7.768, 0.681, 8.667], [3.17, 9.232, 7.418], [5.41, 7.195, 6.659], [4.568, 4.073, 10.032], [6.747, 5.826, 10.196], [0.935, 9.166, 12.127], [5.585, 6.609, 8.174], [2.811, 0.039, 6.525], [3.638, 1.37, 13.144], [9.612, 7.793, 6.939], [8.996, 4.578, 7.815], [4.389, 8.449, 6.727], [5.712, 3.369, 8.027], [0.064, 5.907, 17.133], [3.995, 0.886, 24.214], [1.564, 11.326, 19.068], [5.467, 0.887, 22.83], [2.928, 0.914, 20.493], [2.702, 9.644, 24.587], [7.987, 7.885, 22.635], [6.857, 9.58, 20.962], [6.83, 0.861, 19.11], [0.236, 2.538, 19.171], [7.991, 4.386, 22.636], [1.631, 7.976, 18.957], [3.995, 4.387, 24.217], [6.579, 6.139, 23.121], [4.245, 0.802, 18.862], [0.345, 6.336, 19.028], [5.462, 7.888, 22.827], [-0.104, 2.636, 24.638], [-0.104, 9.638, 24.64], [5.683, 2.548, 19.17], [9.608, 8.074, 18.92], [8.099, 4.341, 20.426], [6.814, 2.615, 20.973], [1.592, 6.24, 20.966], [2.742, 0.888, 22.629], [5.143, 9.635, 24.643], [1.614, 9.614, 20.996], [9.247, 4.386, 24.218], [1.691, 2.744, 14.422], [1.329, 6.141, 23.116], [5.387, 9.968, 17.163], [6.489, 4.384, 19.074], [1.362, 4.419, 19.107], [1.332, 2.639, 23.114], [0.211, 7.89, 22.825], [6.895, 7.955, 18.937], [6.582, 2.637, 23.123], [9.334, 2.664, 20.734], [9.329, 6.011, 20.365], [5.568, 9.6, 19.281], [8.224, 7.868, 20.487], [5.467, 4.388, 22.83], [4.362, 7.97, 18.974], [1.331, 9.639, 23.113], [0.216, 0.888, 22.824], [-0.106, 6.138, 24.64], [5.14, 6.138, 24.643], [4.102, 9.693, 20.754], [2.696, 4.417, 20.576], [9.245, 7.887, 24.217], [7.993, 0.881, 22.637], [9.131, 3.895, 18.6], [9.82, 9.479, 12.279], [4.037, 5.879, 20.224], [8.239, 0.881, 20.553], [2.74, 4.389, 22.633], [9.25, 0.885, 24.216], [7.953, 6.139, 24.591], [7.956, 2.639, 24.592], [0.27, 9.668, 19.467], [2.7, 6.143, 24.586], [4.0, 2.854, 20.244], [0.555, 2.642, 17.148], [6.58, 9.637, 23.12], [2.735, 7.896, 22.631], [0.214, 4.389, 22.825], [2.703, 2.64, 24.586], [3.992, 7.889, 24.215], [5.144, 2.637, 24.643], [2.985, 7.887, 20.471], [9.568, 11.267, 18.964], [7.953, 9.636, 24.593], [5.637, 6.317, 19.029], [9.234, 6.705, 11.573], [9.387, 9.626, 20.914], [6.849, 6.194, 20.916], [5.94, 8.271, 13.252], [8.07, 9.312, 16.392], [7.672, 5.725, 16.532], [1.561, 2.59, 20.971], [3.246, 8.124, 16.149], [3.163, 0.939, 16.372], [10.164, 2.674, 11.704], [2.48, 5.743, 11.02], [1.906, 9.863, 13.28], [1.805, 2.806, 11.809], [2.434, 2.948, 16.33], [4.428, 9.486, 14.046], [9.311, 4.371, 16.526]]}, "run_times": ["melt and quench of 2 cells with the learned potential PET-MAD, 64 runs (160 atoms): 1,852 to 6,949 s each on 4 vCPUs (AMD EPYC, Intel Xeon).", "r²SCAN relaxation, 125 runs (160 atoms): 99 to 931 s each on 16 vCPUs (AMD EPYC, Intel Xeon).", "HSE06 single point, 3 runs (160 atoms): 389 to 431 s each on 16 vCPUs (AMD EPYC)."]}